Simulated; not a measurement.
{"formula": "CH3NH3SnBr3", "space_group": "Pm", "property": "electric field gradients and quadrupole couplings", "method": {"name": "r²SCAN+rVV10", "program": "dft", "known_error": "In our tests on 74 crystals, 83 quadrupole couplings of various elements lay typically 10% from the measured ones, and within 25% four times in five, though small ones can be far off."}, "notes": ["The gradients are for atoms at rest. Vzz is the tensor's principal value of largest size. A coupling is the size of eQVzz/h, for the isotope's tabulated quadrupole moment Q (Stone, IAEA, INDC(NDS)-0833, 2021). A site's number counts its element's sites in the structure's order.", "Spin–orbit coupling is left out, which can move the gradients at and beside Sn. In our tests it moved some heavy elements' by next to nothing, and Bi's in Bi₂Se₃ by over half.", "Our tests had no ²H, and no ¹⁴N in a molecule. Where water or a CH₃, NH₃ or NH₄ group turns, a measured coupling is an average, and can be far smaller.", "The remaining notes are on the crystal's structure and ground state.", "With spin–orbit coupling a gap in r²SCAN+rVV10 is usually too narrow, so it needn't be nearer the real one than the gap without."], "caution": "The crystal's structure or ground state is in some doubt; see the notes after the results.", "structure": {"cell": {"a": 5.846, "b": 5.796, "c": 5.934, "beta": 97.4}, "sites": [["N", "1a", 0, 0, 0], ["H", "1a", 0.1042, 0, 0.153], ["H", "1a", 0.0245, 0, 0.6497], ["H", "2c", 0.2481, 0.1542, 0.8202], ["H", "2c", 0.8962, 0.1437, 0.9943], ["Sn", "1b", 0.5802, 0.5, 0.378], ["C", "1a", 0.1412, 0, 0.808], ["Br", "1a", 0.5573, 0, 0.3512], ["Br", "1b", 0.1058, 0.5, 0.3606], ["Br", "1b", 0.6555, 0.5, 0.8472]], "relaxed_in": "r²SCAN+rVV10", "starting_structure": "a calculated one from the Alexandria database"}, "values": {"sites": {"N": {"Vzz_1e21_V_per_m2": 1.18, "asymmetry": 0.23, "isotope": "14N", "quadrupole_coupling_size_MHz": 0.583, "highest_NQR_line_MHz": 0.471}, "H1": {"Vzz_1e21_V_per_m2": 3.09, "asymmetry": 0.02, "isotope": "2H", "quadrupole_coupling_size_MHz": 0.214, "highest_NQR_line_MHz": 0.161}, "H2": {"Vzz_1e21_V_per_m2": 2.74, "asymmetry": 0.09, "isotope": "2H", "quadrupole_coupling_size_MHz": 0.189, "highest_NQR_line_MHz": 0.146}, "H3": {"Vzz_1e21_V_per_m2": 2.73, "asymmetry": 0.09, "isotope": "2H", "quadrupole_coupling_size_MHz": 0.189, "highest_NQR_line_MHz": 0.146}, "H4": {"Vzz_1e21_V_per_m2": 2.99, "asymmetry": 0.02, "isotope": "2H", "quadrupole_coupling_size_MHz": 0.206, "highest_NQR_line_MHz": 0.156}, "Sn": {"Vzz_1e21_V_per_m2": -3.28, "asymmetry": 0.32}, "C": {"Vzz_1e21_V_per_m2": 4.47, "asymmetry": 0.01}, "Br1": {"Vzz_1e21_V_per_m2": 22.9, "asymmetry": 0.14, "Vzz_axis": "along b (towards a neighbouring Sn)", "isotope": "79Br", "quadrupole_coupling_size_MHz": 171, "highest_NQR_line_MHz": 85.8}, "Br2": {"Vzz_1e21_V_per_m2": 25.2, "asymmetry": 0.04, "Vzz_axis": "along a (towards a neighbouring Sn)", "isotope": "79Br", "quadrupole_coupling_size_MHz": 188, "highest_NQR_line_MHz": 94.1}, "Br3": {"Vzz_1e21_V_per_m2": 21.6, "asymmetry": 0.19, "Vzz_axis": "towards a neighbouring Sn", "isotope": "79Br", "quadrupole_coupling_size_MHz": 161, "highest_NQR_line_MHz": 81.0}}}, "ground_state": {"method": "r²SCAN+rVV10", "program": "dft", "energy_above_hull_meV_per_atom": 41, "magnetic_order": "none"}, "notes_on_the_results": {"notes": ["By Löwdin's projections, Br1's p orbital along the axis of Vzz holds 1.64 electrons, and the two across it 1.93 each on average; Br2's p orbital along the axis of Vzz holds 1.62 electrons, and the two across it 1.93 each on average; Br3's p orbital along the axis of Vzz holds 1.64 electrons, and the two across it 1.91 each on average. These counts move charge from anions to cations, so they compare only between sites with like neighbours, and to about 0.03 electron. In our tests such counts followed large changes of a gradient, but not always those of about 10%.", "The remaining notes are on the crystal's structure and ground state.", "The crystal's relaxation moved far from the starting structure.", "At its size, the gap in r²SCAN+rVV10 is typically 20 to 40% too narrow, by our tests, and can be under half the real one."]}, "run_times": {"this_property": ["r²SCAN+rVV10 single point with electric field gradients (12 atoms, 200 k-points): 8 s on 16 vCPUs (Intel Xeon).", "r²SCAN+rVV10 single point (12 atoms, 200 k-points): 8 s on 16 vCPUs (Intel Xeon).", "Together these used 4.3 vCPU-minutes."]}}